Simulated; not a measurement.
{"what": "Modifying a surface, as before an etch: added HBr, on bare Ge(100), with buckled dimers (p(2×2))", "coverage": "4 HBr molecules in the cell, which is 3.1 per nm², or 1/2 for each (1×1) cell of the unreconstructed face", "series": "The coverage changes, through 1, 2, 4, 6 and 8 in the cell.", "method": "Plane-wave PAW DFT in our DFT code, with a smooth cutoff centred on 570 eV, a Γ-centred 3×3 mesh, a dipole correction, and Gaussian smearing of 0.02 eV, extrapolated to zero. Slabs and gases were relaxed in r²SCAN+rVV10. RPBE, rev-vdW-DF2 and HSE06 are single points on the r²SCAN+rVV10 structures and lattice, and of those only rev-vdW-DF2 has dispersion. The cell keeps the untreated lattice, so a modified layer can be strained. Energies have no zero-point, thermal or spin–orbit terms, and none is a barrier. Each slab's energy had a search for lower electronic states, spin-polarised ones included (a lighter one in HSE06). Each gas is the lowest of a few shapes, in each functional's own lowest spin, which needn't be the measured ground state.", "starting_surface": "Ge₅₆H₁₆, over 128.0 Å². The slab was cut from the bulk crystal, with 7 atomic layers and an H-capped back. The lowest 2 layers and their H are held. The p(2×2) buckling stands in for the real face's closely related c(4×2).", "search": "Basin hopping with short anneals, on the learned potentials PET-MAD-XS and PET-MAD-S (1.6), which have no spin, tried 10,432 structures, with the added atoms on the surface, in its bonds and beneath it. The lowest structures on like materials, from other starting surfaces and with other added elements were also tried here, first on a learned potential. The surface's own atoms could move, but none was added or lost. A structure didn't count if a molecule had come off (but for a hydride that hydrogen bonds hold), if two like added atoms had bonded, if one lay among the held atoms, or if it stood over 6 Å above the starting top. DFT calculated 16 of them and relaxed 12, with PET-MAD-S choosing the optimiser's steps. The lowest in this cell needn't be the real surface's form, nor one that it can reach.", "known_errors": "This kind's check against measurements passed for structures, and missed for energies and levels. In r²SCAN+rVV10, 25 bond lengths of adatoms on metals, Si and Ge were off by a mean 1.3% (0.03 Å), and the commonest site was right in all 30 layers, though for I on Ni(100) the lowest structure was a rebuilt one, and not the measured overlayer. It overbound H, O, Cl and I on metals by a mean 12% of the bond to the free atom (0.41 eV in 14 cases, against a mark of 8%), and by 28% in the four with a halogen. On those 14, rev-vdW-DF2 erred by 12% and RPBE by 5%. They take the lowest calculated coverage, which can be below the measured one. In r²SCAN+rVV10, eight changes of a work function, ionisation energy or electron affinity were off by a mean 38% (0.51 eV, against a mark of 25%), and 11 of 12 measured signs were right. The largest error was 87% (2.6 eV), for O on diamond, where the search found a rebuilt layer that the real surface needn't have. No binding energy was checked on a semiconductor. Against nine measured enthalpies of reactions among main-group gases, the bare electronic energies were off by a mean 2% (0.16 eV) in r²SCAN+rVV10, 8% in RPBE, 5% in rev-vdW-DF2 and 2% in HSE06. Against four of tungsten's fluorides, which also lack spin–orbit coupling, r²SCAN+rVV10 overbound by a mean 7% (0.9 eV). Removal energies haven't been checked against measurements, and aren't etch rates. They can jump by several eV between coverages, with how well the hole heals. Of about 1,600 whose remaining atoms another calculation also reached, a fifth were over 10% lower with the rest in its lowest known form. RPBE's removal energies can be far below the others'. In one test each on Si, TiN and HfO₂, relaxing the slabs in RPBE at its own volume raised them by 1, 5 and 19% (up to 0.65 eV), which closed under a fifth of that difference. A second search, twice as hard and from another seed, ended over 0.05 eV a cell above or below the first in 3 of 78 plain overlayers, and in 33 of 76 rebuilt layers. Those 33 differed by a median 3% of the mean reaction energy (0.04 eV), and four by over 10%. On the same structures and one k-point, VASP differed from our DFT code by a mean 0.7% in both 173 reaction energies (0.01 eV) and 100 removal energies (0.03 eV).", "lowest_structure_in_r²SCAN+rVV10": "The added atoms lie on the surface, and break none of its back bonds. Still whole: 0 of the 4 HBr.", "reaction_energies_eV (negative is downhill)": [{"reaction": "HBr(g) → HBr(surface, split or whole)", "mean_from_the_starting_surface": {"r²SCAN+rVV10": -2.19, "RPBE": -1.45, "rev-vdW-DF2": -1.78, "HSE06": -1.96}, "methods_on_its_sign": "they agree", "mean_from_2_to_4_in_the_cell": {"r²SCAN+rVV10": -2.22, "RPBE": -1.43, "rev-vdW-DF2": -1.78, "HSE06": -1.98}}], "taking_off_an_atom": {"about": "The energy to take one atom of the surface into the gas, alone or with ligands from within 5 Å. PET-MAD-S ranked up to 12 unlike atoms that have enough within that reach, mostly with only their own and the nearest others, and DFT relaxed what the easiest of those left behind. That had no further search, so each value is an upper bound on its reaction's energy in this cell. A lone atom was taken from a modified site. Bonds and moves are net changes, since a like atom can drop into the hole. Only these products were tried.", "from_this_surface": [{"leaves_as": "GeBr(g)", "its_unpaired_electrons_in_r²SCAN+rVV10": 1, "energy_eV": {"r²SCAN+rVV10": 5.14, "RPBE": 3.68, "rev-vdW-DF2": 4.39, "HSE06": 4.85}, "methods_on_the_sign": "they agree", "bonds_cut": {"Ge–Ge": 3}, "its_ligands": "It had 1 of its 1 ligand already.", "atoms_tried": 3, "largest_move_of_the_rest_Å": 1.35}, {"leaves_as": "GeBr₂(g)", "its_unpaired_electrons_in_r²SCAN+rVV10": 0, "energy_eV": {"r²SCAN+rVV10": 4.21, "RPBE": 2.48, "rev-vdW-DF2": 3.26, "HSE06": 3.71}, "methods_on_the_sign": "they agree", "bonds_cut": {"Ge–Ge": 3, "Ge–H": 1, "Ge–Br": 2}, "net_bonds_gained_by_the_rest": {"Ge–H": 1}, "its_ligands": "It had none of its 2 ligands, and took 2 from other atoms.", "atoms_tried": 1, "largest_move_of_the_rest_Å": 2.01}], "from_the_starting_surface": [{"leaves_as": "Ge(g)", "its_unpaired_electrons_in_r²SCAN+rVV10": 2, "energy_eV": {"r²SCAN+rVV10": 5.17, "RPBE": 4.04, "rev-vdW-DF2": 4.58, "HSE06": 4.93}, "methods_on_the_sign": "they agree", "bonds_cut": {"Ge–Ge": 3}, "atoms_tried": 4, "largest_move_of_the_rest_Å": 0.74}]}, "the_modified_layer": {"about": "All in r²SCAN+rVV10, as means over each group. For the surface's own atoms, two numbers are the values before and after the modification. Bonds are judged by distance. A back bond joins two of the starting surface's atoms, other than H and terminal groups, and counts as broken once it's 25% longer or another atom has gone into it. ICOHP (more negative for a stronger covalent bond, and not a bond energy) and the bond order ICOBI come from our DFT code's own, still provisional projection, and compare only between bonds of the same elements. Bader's charges are left out where their basins are in doubt. Löwdin's depend on the projection, and show only trends.", "added_atoms": [{"atoms": "4 Br, bonded to 1 Ge", "height_over_those_Å": 2.16, "Bader_charge_e": -0.46, "Löwdin_charge_e": -0.19, "Br–Ge": {"length_Å": 2.331, "ICOHP_eV": -5.64, "ICOBI": 0.9}}, {"atoms": "4 H, bonded to 1 Ge", "height_over_those_Å": 1.44, "Bader_charge_e": -0.26, "Löwdin_charge_e": 0.02, "H–Ge": {"length_Å": 1.53, "ICOHP_eV": -6.13, "ICOBI": 0.93}}], "lowest_and_highest_added_atom_over_the_starting_top_Å": [1.06, 1.7], "mean_distance_to_the_nearest_like_added_atom_Å": {"H": 5.35, "Br": 5.5}, "the_surface's_atoms": [{"atoms": "4 Ge, bonded to 1 Br of the added atoms", "rise_Å": -0.46, "Bader_charge_e": [0.1, 0.38], "change_of_Löwdin_charge_e": 0.33, "back_bonds_an_atom": {"before": 3.0, "kept": 3.0}, "kept_back_bonds": {"to": "Ge", "length_Å": [2.529, 2.469], "ICOHP_eV": [-4.59, -5.03], "ICOBI": [0.875, 0.859]}}, {"atoms": "4 Ge, bonded to 1 H of the added atoms", "rise_Å": 0.45, "Bader_charge_e": [0.03, 0.35], "change_of_Löwdin_charge_e": -0.08, "back_bonds_an_atom": {"before": 3.0, "kept": 3.0}, "kept_back_bonds": {"to": "Ge", "length_Å": [2.471, 2.464], "ICOHP_eV": [-5.13, -5.06], "ICOBI": [0.932, 0.882]}}], "broken_back_bonds_in_the_cell": 0}, "levels_eV": {"about": "The edges are the highest filled and lowest empty levels on the mesh, from the vacuum over the top face. The whole slab's are often states of its untreated back, so the upper half's take only levels with a third or more of their weight above about the starting slab's middle, and can jump by 1 eV or more as a level crosses that share. They are a thin slab's, which may be surface states, and aren't the bulk's ionisation energy or electron affinity.", "edges": {"r²SCAN+rVV10": {"before": {"whole_slab": [-4.97, -4.65], "upper_half": [-4.97, -4.65]}, "after": {"whole_slab": [-5.83, -4.43], "upper_half": [-5.83, -4.43]}}, "HSE06": {"before": {"whole_slab": [-5.07, -4.41], "upper_half": [-5.07, -4.41]}, "after": {"whole_slab": [-6.04, -4.26], "upper_half": [-6.04, -4.26]}}}, "rise_of_the_vacuum_level_over_the_held_atoms'_potential": {"r²SCAN+rVV10": 0.73, "RPBE": 0.8, "rev-vdW-DF2": 0.79, "HSE06": 0.83}}, "other_structures": {"others_that_r²SCAN+rVV10_relaxed_to_within_0.01_to_0.2_eV_a_cell": 4}, "structure": {"about": "Relaxed in r²SCAN+rVV10, in Cartesian Å, and without its 48 deepest atoms.", "cell": [[11.313, 0.0, 0.0], [0.0, 11.313, 0.0], [0.0, 0.0, 29.0]], "added": ["Br 8.41 8.57 13.37", "Br 2.75 2.91 13.37", "Br 8.57 2.75 13.37", "Br 2.91 8.41 13.37", "H 5.82 5.50 12.74", "H 0.16 11.16 12.74", "H 5.50 0.16 12.74", "H 11.16 5.82 12.74"], "others": ["Ge 6.17 5.14 11.29", "Ge 0.52 10.80 11.29", "Ge 5.14 0.52 11.29", "Ge 10.80 6.17 11.29", "Ge 9.03 7.95 11.21", "Ge 3.37 2.29 11.21", "Ge 7.94 3.37 11.21", "Ge 2.29 9.03 11.21", "Ge 7.13 6.98 10.00", "Ge 4.34 4.19 10.00", "Ge 9.99 9.84 10.00", "Ge 1.47 1.32 10.00", "Ge 6.98 1.48 10.00", "Ge 1.32 7.13 10.00", "Ge 4.18 9.99 10.00", "Ge 9.84 4.34 10.00", "Ge 8.49 0.00 8.71", "Ge 2.83 5.66 8.71", "Ge 5.66 8.49 8.71", "Ge 0.00 2.83 8.71", "Ge 5.66 2.83 8.44", "Ge 8.48 5.66 8.44", "Ge 11.31 8.49 8.44", "Ge 2.83 0.00 8.44"]}, "run_times": ["r²SCAN+rVV10 relaxation of the starting surface in our DFT code, with other functionals' single points (72 atoms): 644 s on 16 vCPUs (AMD EPYC).", "r²SCAN+rVV10 relaxations of a gas in our DFT code, with other functionals' single points, 4 runs (1 to 3 atoms): 320 to 864 s each on 8 vCPUs (AMD EPYC, Intel Xeon).", "r²SCAN+rVV10 relaxations with the treatment undone, in our DFT code (72 atoms): 893 s on 16 vCPUs (AMD EPYC 9755).", "r²SCAN+rVV10 relaxations of the surfaces that products leave behind, in our DFT code, with other functionals' single points, 2 runs (71 to 78 atoms): 2,861 to 9,468 s each on 16 vCPUs (AMD EPYC, Intel Xeon).", "HSE06 single points in our DFT code, from r²SCAN+rVV10's states (71 atoms): 132 s on one H200.", "basin hopping on the learned potentials PET-MAD-XS and PET-MAD-S (1.6), 2 runs (80 atoms): 675 to 1,282 s each on 16 vCPUs (AMD EPYC, Intel Xeon).", "r²SCAN+rVV10 relaxations of a coverage's candidates in our DFT code, with other functionals' single points (80 atoms): 2,640 s on 16 vCPUs (Intel Xeon).", "relaxations with a learned potential, and not DFT, 2 runs (80 atoms): 1 s each on one shared H100.", "HSE06 single points in our DFT code, from r²SCAN+rVV10's states (80 atoms): 4,466 s on 32 vCPUs (AMD EPYC).", "a look for atoms to remove, on the learned potential PET-MAD-S (1.6): 40 s on 16 vCPUs (Intel Xeon)."]}